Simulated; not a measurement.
{"formula": "Li2SrGeS4", "space_group": "I-42m", "property": "surface energy and band edges", "of": {"face": "(1 0 1)", "termination": "half a plane of Sr, with S at 0.71 Å beneath it as cut"}, "method": {"name": "r²SCAN on a slab, with HSE06 for the band edges that are marked so", "program": "dft", "known_error": "In our tests on ten faces, ionisation energies were on average 0.4 eV off in HSE06 and 0.8 in r²SCAN, and up to 1.1 and 1.7 too low (MgO), and seven faces' affinities 0.3 and 0.4 eV off on average, and up to 0.9 and 1.2; the surface energy is untested."}, "notes": ["The cut leaves half of one plane on each side, and a face that ends in a whole plane can have very different values.", "The cut breaks 11.9 Sr–S (3.09 to 3.21 Å) and 6.0 Li–S (2.47 Å) bonds per nm², for the two new faces together.", "The slab is bare and stoichiometric. A learned potential (PET-OMat) chose its cut and starting positions, from which r²SCAN relaxed it, with its middle held. A reconstruction may have been missed.", "The remaining notes are on the crystal's structure and ground state.", "The gap in r²SCAN is typically 20 to 30% too narrow, by our tests."], "values": {"surface_energy_J_per_m2": 0.6, "ionisation_energy_eV": 4.76, "electron_affinity_eV": 2.2, "ionisation_energy_hse06_eV": 5.18, "electron_affinity_hse06_eV": 1.94, "gap_at_face_eV": 2.56, "tensile_surface_stress_averaged_over_directions_N_per_m": 0.1, "outer_atoms_move_out_from_slab_middle_A": {"Sr": -0.49}}, "structure": {"cell": {"a": 6.56, "c": 7.822}, "sites": [["Li", "4d", 0, 0.5, 0.25], ["Sr", "2a", 0, 0, 0], ["Ge", "2b", 0, 0, 0.5], ["S", "8i", 0.1959, 0.1959, 0.3379]], "relaxed_in": "r²SCAN", "starting_structure": "a measured one from the Crystallography Open Database", "slab": {"atoms": 64, "thickness_A": 20.1, "surface_cell": {"a": 6.56, "b": 10.21, "gamma": 90.0}}}, "ground_state": {"method": "r²SCAN", "program": "dft", "energy_above_hull_meV_per_atom": 0, "magnetic_order": "none"}, "run_times": {"this_property": ["The learned potential PET-OMat, first guess at the structure, which DFT may not use (8 atoms): 8 s on 4 vCPUs (AMD EPYC).", "The learned potential PET-OMat, screening and relaxations of candidate slabs, 3 runs (at most 128 atoms): from 63 s (1 face) to 4.5 min (13 faces) on 16 vCPUs, summing to 6.7 min.", "r²SCAN relaxation in a fixed cell, 6 runs (cell with vacuum): from 15 s (48 atoms, 9 k-points, 4 steps) to 29 s (40 atoms, 9 k-points, 5 steps) on 16 vCPUs, summing to 2.1 min.", "r²SCAN single point, 8 runs: from 11 s (8 atoms, 96 k-points) to 62 s (32 atoms, 12 k-points, cell with vacuum) on 4 vCPUs, summing to 3.9 min.", "r²SCAN single point, 4 runs (cell with vacuum): from 20 s (40 atoms, 16 k-points) to 25 s (64 atoms, 8 k-points) on 16 vCPUs (Intel Xeon), summing to 92 s.", "r²SCAN single point with band energies, 3 runs (cell with vacuum): from 38 s (64 atoms, 8 k-points, bands at 14 k-points) to 73 s (40 atoms, 16 k-points, bands at 20 k-points) on 16 vCPUs, summing to 3.1 min.", "r²SCAN single point with band energies (8 atoms, 75 k-points, bands at 1 k-point): 9 s on 4 vCPUs (Intel Xeon).", "HSE06 single point with band energies (8 atoms, 75 k-points, bands at 3 k-points): 25 s on 16 vCPUs (Intel Xeon).", "HSE06 single point, 3 runs (4 k-points, cell with vacuum): from 24 s (24 atoms) to 39 s (48 atoms) on 16 vCPUs, summing to 98 s.", "Together these used 4.4 vCPU-hours.", "These runs were for 3 cuts of its faces together."]}}